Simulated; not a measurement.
{"formula": "Ba2Mg17", "space_group": "R-3m", "property": "Bader charges", "method": {"name": "r²SCAN, with Bader's analysis of the density", "program": "our DFT code", "known_error": "In our tests on over 100 crystals, our DFT code's and VASP's mean charges of an element differed by 0.01 e in the median, and by about 0.3 e at most, in perchlorates, where our DFT code's match a calculation with all the electrons."}, "notes": ["Sites are numbered by element in the order of the structure's list, and are given only where an element's atoms differ by 0.05 e or more.", "A Bader charge is not an oxidation state: in a salt it's usually smaller, and in an alloy it also counts how the atoms share the space.", "Our own script averages the atoms' charges, and gives any maximum of the density on a bond between two like atoms of a non-metal or metalloid to those atoms.", "Electrons between the atoms, as in an electride, count as an atom's unless the density has a maximum there."], "values": {"mean_charges_e": {"Ba": 1.06, "Mg": -0.12}, "charges_of_unlike_sites_e": {"Mg1": 0.21, "Mg2": 0.19, "Mg3": -0.23, "Mg4": -0.29}, "mean_basin_volumes_Å3": {"Ba": 32.3, "Mg": 26.0}}, "structure": {"cell": {"a": 10.623, "c": 15.527}, "sites": [["Ba", "6c", 0, 0, 0.3388], ["Mg", "6c", 0, 0, 0.0976], ["Mg", "9d", 0.5, 0, 0.5], ["Mg", "18f", 0.2916, 0, 0], ["Mg", "18h", 0.1661, 0.8339, 0.1798]], "relaxed_in": "r²SCAN", "starting_structure": "a calculated one from the Materials Project"}, "ground_state": {"method": "r²SCAN", "program": "our DFT code", "energy_above_hull_meV_per_atom": 0, "magnetic_order": "none"}, "run_times": {"this_property": ["Our DFT code, r²SCAN single point with Bader charges (19 atoms, 6×6×6 k-mesh): 26 s on 16 vCPUs (AMD EPYC)."]}}